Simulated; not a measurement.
{"formula": "CsTm(SeO3)Cl2", "space_group": "P2_1/c", "property": "relaxed structure and formation energy", "method": {"name": "r²SCAN", "program": "our DFT code", "known_error": "On compounds of trivalent lanthanides with 4f in the core in our tests, it missed measured volumes by 1.5% and five formation enthalpies by 0.1 eV per atom on average. Its competing phases and elements may have used one too. Put on one zero, their energies agreed within 0.13 meV per atom in nine of ten, but about one magnetic run in fifty ended in another state."}, "notes": ["A learned potential took the relaxation's first steps, and DFT finished it. No distortion of lower symmetry was looked for, except any that an order of spins or orbitals brings, so the crystal may be unstable against one.", "The hull is built from a list of measured and predicted phases of these elements, in the same method. Most of those were relaxed by a learned potential and then loosely by DFT, which in a few left the potential's cell as it was.", "A label such as Cl1 counts that element's sites, in the structure's order.", "Our list of phases has no other structure of this formula, so none was compared.", "Tm is calculated as trivalent, with its 4f electrons held in the core, so their moment and levels are left out. Its PAW file is pslibrary's, regenerated with an added f projector that was set by agreement with VASP.", "Holding 4f in the core leaves false steps in formation energy from one lanthanide to the next. In our tests against measurement, and relative to La₂O₃, the sesquioxides in plain r²SCAN are bound too weakly by 0.4 eV for each Pr, 0.25 for Nd and 0.1 for Sm, and too strongly by up to 0.1 for Tb to Er and 0.2 for Tm. Gd's and Lu's, with 4f in the valence, are 0.15 and 0.2 too weak on that scale. The steps are smaller in alloys. The energy above the hull mostly cancels these steps. A frozen 4f shell overstates the lanthanides' contraction. In our r²SCAN tests against measured cells, insulators' volumes were typically 2% too large with Pr or Nd and 1 to 2% too small with Dy to Tm, against 0.5% too large with Y, La or Lu. Tm's empty 4f level may really lie below the conduction band, and narrow the gap.", "The gap in r²SCAN is usually too narrow, unless a real 4f level lies inside it."], "values": {"formation_energy_eV_per_atom": -2.264, "energy_above_hull_meV_per_atom": 0, "band_gap_eV": 4.96, "gap_is_direct": false, "least_direct_gap_eV": 5.01, "density_g_per_cm3": 4.2, "volume_Å3_per_atom": 24.67, "magnetic_order_without_4f_moments": "none", "dimensions_of_bonding": 3, "is_polar": false, "nearest_neighbours_Å": {"Se–O": 1.67, "Tm–O": 2.24, "Tm–Cl": 2.6, "Cs–O": 3.22}, "neighbours": {"Cs": "1 O at 3.22 Å and 6 Cl at 3.36 to 3.86 Å [1 more O at 3.79 Å]", "Tm": "5 O at 2.24 to 2.38 Å and 2 Cl at 2.60 and 2.61 Å [distorted TmO₅Cl₂ pentagonal bipyramid]", "Se": "3 O (1 at 1.67 and 2 at 1.72 Å) [SeO₃ trigonal pyramid]", "Cl1 and Cl2": "1 Tm at 2.60 to 2.61 Å and 3 Cs at 3.36 to 3.86 Å", "O1 and O2": "1 Se at 1.72 Å and 2 Tm at 2.24 to 2.38 Å", "O3": "1 Se at 1.67 Å, 1 Tm at 2.26 Å and 1 Cs at 3.22 Å"}, "shortest_distances_of_other_pairs_Å": {"Tm–Tm": 3.85, "Cs–Se": 4.15}, "lowest_mixture_of_other_formulas": [{"formula": "Tm(SeO3)Cl", "space_group": "Pnma", "share_of_atoms": 0.75, "formation_energy_eV_per_atom": -2.259, "structure_is_from": "the Materials Project"}, {"formula": "CsCl", "space_group": "Pm-3m", "share_of_atoms": 0.25, "formation_energy_eV_per_atom": -2.248, "structure_is_from": "the Materials Project"}], "energy_above_that_mixture_meV_per_atom": -7}, "measured": ["Measured at an unlisted temperature: a = 6.589 Å, b = 6.893 Å, c = 17.721 Å and β = 102.45° (Wontcheu and Schleid, Journal of Solid State Chemistry 171, 429, 2003; COD 1536654). The relaxed volume is 0.4% larger. In the measured cell, the relaxed fractional coordinates put every atom within 0.11 Å of its measured place.", "Measured: volume 24.56 Å³/atom (diffraction)."], "structure": {"cell": {"a": 6.568, "b": 6.87, "c": 17.923, "beta": 102.55}, "sites": [["Cs", "4e", 0.2471, 0.2069, 0.0564], ["Tm", "4e", 0.136, 0.6696, 0.2573], ["Se", "4e", 0.3621, 0.1753, 0.2928], ["Cl", "4e", 0.1184, 0.6844, 0.1109], ["Cl", "4e", 0.2278, 0.6473, 0.4061], ["O", "4e", 0.1774, 0.1541, 0.754], ["O", "4e", 0.183, -0.0074, 0.265], ["O", "4e", 0.4867, 0.6643, 0.271]], "relaxed_in": "r²SCAN", "before_relaxation": {"source": "a measured one from the Crystallography Open Database", "space_group": "P2_1/c", "cell": {"a": 6.589, "b": 6.893, "c": 17.721, "beta": 102.45}, "sites": [["Cs", "4e", 0.2473, 0.2095, 0.0543], ["Tm", "4e", 0.1395, 0.6788, 0.2582], ["Se", "4e", 0.3606, 0.1829, 0.2924], ["Cl", "4e", 0.1247, 0.6895, 0.1101], ["Cl", "4e", 0.2287, 0.6614, 0.4089], ["O", "4e", 0.1776, 0.1455, 0.7557], ["O", "4e", 0.1829, 0.0042, 0.2635], ["O", "4e", 0.4904, 0.6733, 0.2722]]}}, "notes_on_the_results": {"notes": ["Through its 2 Cl and 5 O, Tm shares edges with 2 Tm and 1 Se, and corners with 3 Se. Through its 3 O, Se shares an edge with 1 Tm, and corners with 3 Tm. That count leaves out Cs.", "The formation energy is relative to bcc Cs, hcp Tm (taken without spin, though weak 5d moments would lower that metal by about 25 meV per atom in r²SCAN with 4f frozen), trigonal Se, Cl₂ molecules and O₂ molecules.", "The relaxed crystal is itself among the listed phases, one from the Materials Project, and the Materials Project or the COD lists a sample in its space group.", "No moments survive from a start with parallel spins.", "The band gap is indirect, from a point near k = (0.15, 0.28, 0.3) to the zone-boundary point k = (0.5, 0, 0). The least direct gap lies at a point near k = (0.26, 0.14, 0.05). Here k is in the reciprocal axes of the conventional cell."]}, "run_times": {"relaxation_and_ground_state": ["The learned potential PET-OMat, first guess at the structure, which DFT may not use (32 atoms): 12 s on 4 vCPUs (AMD EPYC).", "Our DFT code, r²SCAN single point, 2 runs (32 atoms): 17 s (12 k-points, spin-polarised) and 24 s (60 k-points) on 16 vCPUs (AMD EPYC).", "Our DFT code, r²SCAN relaxation (32 atoms, 12 k-points, 6 steps): 20 s on 16 vCPUs (AMD EPYC).", "Our DFT code, r²SCAN single point with band energies, 3 runs (32 atoms, 12 k-points): from 18 s (bands at 30 k-points) to 30 s (bands at 58 k-points) on 16 vCPUs (AMD EPYC), summing to 69 s.", "Together these used 35 vCPU-minutes."]}}